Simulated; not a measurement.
{"material": "amorphous As₂₂Sb₂₂Te₃₂Se₂₄", "nominal_atomic_percent": {"As": 22.0, "Sb": 22.0, "Se": 24.0, "Te": 32.0}, "how_its_cells_were_made": "A learned potential (a NEP) cooled 6 melts of about 100 atoms (starting temperature 1200 K) at 0.7 K/ps, under 0.3 GPa, and another, PET-MAD, annealed them. VASP, in r²SCAN+rVV10 without spin, then relaxed each glass's atoms and volume at 0 K. The melts were cooled under a load, which was chosen to bring six trial glasses near their measured densities. So fast a quench leaves more disorder than a real glass has, and the composition may really crystallise or unmix.", "cell": "Number 6 of 6. One cell's values scatter about the glass's.", "atoms_in_the_cell": {"As": 22, "Sb": 22, "Se": 24, "Te": 32}, "structure": {"method": "A learned potential's quench, last relaxed in r²SCAN+rVV10 by our DFT code.", "cubic_cell_side_angstrom": 14.747, "positions_angstrom": {"As": [[3.91, 9.37, 4.61], [13.62, 0.71, 2.31], [1.25, 11.22, 1.0], [14.74, 2.87, 3.07], [0.06, 13.18, 0.01], [9.98, 11.92, 7.37], [11.58, 10.09, 10.85], [11.54, 1.1, 3.7], [12.9, 1.23, 5.87], [4.77, 0.88, 8.21], [6.76, 0.27, 1.27], [8.82, 5.17, 3.03], [13.26, 9.22, 0.22], [5.68, 1.57, 11.13], [7.89, 5.09, 0.74], [2.18, 14.19, 13.95], [0.54, 9.98, 13.74], [7.41, 7.05, 3.79], [1.31, 3.18, 5.27], [6.8, 6.22, 11.65], [8.66, 1.38, 2.42], [9.31, 9.48, 6.85]], "Sb": [[14.52, 7.85, 10.8], [4.98, 5.85, 3.91], [3.69, 14.72, 5.9], [7.44, 12.98, 7.21], [4.49, 12.98, 10.31], [10.55, 12.42, 9.93], [8.04, 10.14, 12.14], [6.95, 12.92, 2.95], [2.39, 1.43, 9.43], [3.27, 9.29, 9.63], [13.36, 0.87, 9.38], [10.44, 12.0, 1.99], [12.01, 7.66, 4.73], [1.82, 6.96, 7.05], [8.27, 14.02, 14.0], [14.43, 1.18, 13.2], [12.71, 5.71, 0.52], [0.83, 11.07, 6.75], [4.24, 5.18, 10.03], [9.18, 7.12, 12.6], [8.24, 2.41, 7.79], [9.3, 2.56, 11.59]], "Se": [[13.26, 3.55, 6.08], [3.43, 2.6, 11.55], [10.78, 13.53, 4.1], [2.33, 4.69, 8.27], [4.5, 7.57, 6.2], [4.18, 10.77, 11.62], [0.69, 10.04, 9.84], [8.2, 0.69, 9.73], [10.48, 10.65, 12.92], [10.43, 4.92, 12.71], [6.94, 2.75, 12.79], [10.7, 13.9, 0.34], [6.98, 14.47, 5.07], [0.06, 3.36, 11.78], [10.09, 9.42, 4.59], [1.16, 0.18, 6.55], [12.79, 1.91, 0.39], [14.56, 7.47, 1.2], [7.87, 11.92, 10.33], [5.35, 14.31, 12.45], [2.01, 13.83, 10.44], [14.3, 11.94, 12.71], [13.31, 12.72, 8.88], [12.57, 0.06, 11.76]], "Te": [[4.1, 12.46, 2.85], [6.07, 7.5, 9.47], [1.29, 9.3, 4.55], [1.34, 5.71, 4.57], [7.35, 3.03, 3.99], [0.56, 13.18, 4.76], [3.56, 11.46, 7.43], [12.67, 4.52, 3.08], [6.93, 10.38, 6.24], [7.34, 11.45, 14.59], [5.5, 3.36, 7.76], [7.99, 6.63, 6.33], [13.09, 10.85, 2.32], [2.77, 0.67, 1.54], [13.71, 6.52, 8.34], [3.67, 12.02, 0.09], [12.71, 3.58, 10.35], [11.03, 0.94, 7.72], [10.54, 5.5, 6.01], [9.49, 3.01, 0.5], [2.41, 7.08, 11.55], [1.67, 3.17, 1.04], [9.27, 4.42, 9.49], [9.96, 8.16, 10.05], [3.96, 5.49, 14.23], [10.65, 7.21, 1.69], [5.64, 7.55, 13.61], [5.52, 4.09, 1.45], [3.92, 7.96, 2.34], [12.41, 12.53, 6.48], [12.87, 8.97, 7.29], [3.73, 2.36, 4.32]]}}, "density": {"method": "The volume that VASP's r²SCAN+rVV10 gave after the learned potential's quench.", "known_error": "It was about 4% under the measured density in 32 chalcogenide glasses and films.", "g_per_cm3": 5.34}, "thermal_conductivity": {"method": "Calculated by the harmonic theory of Allen and Feldman, in r²SCAN+rVV10 without spin, by our plane-wave PAW DFT code. That relaxed the cell's atoms again at its volume, to 0.003 eV/Å, and found its force constants by perturbation theory, at 300 eV and Γ. They were interpolated to 4×4×4 wavevectors. The long-ranged forces of the Born charges are left out in this cell, and the levels there are smeared by 0.05 eV. A mode's diffusivity sums its couplings to the others by the heat flux, and we gave that sum's delta function a Gaussian's standard deviation of 0.31 meV, which is four spacings of the lower half of the modes. The modes have Bose–Einstein statistics, and the structure is frozen at every temperature. Anharmonicity, the long free paths of sound waves, any electrons' heat and a film's interfaces are left out.", "known_error": "It usually reads low, and it failed its check on changes. For about 35 chalcogenide glasses and films at room temperature, it gave a median of about 0.75 of the measured value, and 0.6 to 1.15 for eight in ten. Most bulk selenides read about 0.7, as did Ge₂Sb₂Te₅, the best-measured film, while one laboratory's films and two Te-rich glasses mostly read high. It followed the changes among bulk Ge–Ga–Se glasses, but among like tellurides it did worse than assuming none. Other temperatures are unchecked, and many such glasses soften or crystallise below 600 K.", "at_300_k_w_per_m_k": 0.135, "along_x_y_and_z_at_300_k_w_per_m_k": [0.132, 0.153, 0.12], "by_temperature_w_per_m_k": {"100 K": 0.126, "150 K": 0.131, "200 K": 0.133, "250 K": 0.134, "300 K": 0.135, "400 K": 0.135, "500 K": 0.136, "600 K": 0.136}, "notes_on_the_results": {"cautions": ["Its response to a field was very uneven, or off by over 10% by the program's estimate, so it was run again without the field."]}}, "run_times": ["r²SCAN+rVV10 relaxation, perturbation theory with a field and Allen–Feldman sums in our DFT code (100 atoms): 1,093 s on 16 vCPUs (AMD EPYC).", "r²SCAN+rVV10 relaxation, perturbation theory and Allen–Feldman sums in our DFT code (100 atoms): 1,084 s on 16 vCPUs (AMD EPYC)."]}